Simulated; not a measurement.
{"formula": "NdAuGe", "space_group": "P6_3mc", "property": "Raman spectrum", "method": {"name": "harmonic modes at Γ, from force constants by perturbation theory in r²SCAN", "program": "Our DFT code, with our own scripts for the modes and their symmetries", "known_error": "In our tests on 8 metals, half of 23 measured Raman lines were met within 2.1%, but three were 13 to 15% off."}, "notes": ["Only a few kinds of bond are examined in naming a mode's motion, so it may also stretch others.", "The lines' areas aren't calculated.", "The k-points can move a metal's low modes far: in our tests a denser mesh raised one by half in one metal, and made a large imaginary one real in another.", "Our tests of these vibrations against measurement had no crystal with a partly filled 4f shell in the core.", "The values leave out spin–orbit coupling.", "The remaining notes are on the crystal's structure and ground state.", "Nd is calculated as trivalent, with its 4f electrons held in the core, so their moment and levels are left out. Its PAW file is pslibrary's, regenerated with an added f projector that was set by agreement with VASP.", "The ground state's values with spin–orbit coupling are our DFT code's without it, plus the changes that VASP finds in r²SCAN, since our DFT code can't add it with our PAW files that hold 4f electrons in the core."], "caution": "Some of these results are doubtful; see the notes after them.", "values": {"lines_allowed_by_symmetry": 7, "strongest_line_cm-1": null, "strongest_line_percent_of_area": null, "strongest_line_efficiency_1e-9_per_cm_per_sr": null, "total_efficiency_1e-9_per_cm_per_sr": null, "lines": [{"frequency_cm-1": 68, "symmetry": "E2", "kinetic_energy_and_motion": "Au 81%, Ge 18%"}, {"frequency_cm-1": 74, "symmetry": "A1", "kinetic_energy_and_motion": "Au 49%, Ge 35%, Nd 16%"}, {"frequency_cm-1": 88, "symmetry": "E2", "kinetic_energy_and_motion": "Nd 99%"}, {"frequency_cm-1": 103, "symmetry": "E1", "kinetic_energy_and_motion": "Nd 62%, Au 36%"}, {"frequency_cm-1": 111, "symmetry": "A1", "kinetic_energy_and_motion": "Nd 49%, Ge 48%"}, {"frequency_cm-1": 190, "symmetry": "E2", "kinetic_energy_and_motion": "Ge 80%, Au 18%; stretches Au–Ge"}, {"frequency_cm-1": 191, "symmetry": "E1", "kinetic_energy_and_motion": "Ge 81%, Au 16%; stretches Au–Ge"}], "optical_modes_by_where_symmetry_allows_them": {"Raman": "3E2", "Raman and infrared": "2A1 + 2E1", "neither Raman nor infrared": "3B1"}}, "structure": {"cell": {"a": 4.44, "c": 7.988}, "sites": [["Nd", "2a", 0, 0, 0], ["Au", "2b", "1/3", "2/3", 0.2336], ["Ge", "2b", "1/3", "2/3", 0.7769]], "relaxed_in": "r²SCAN", "starting_structure": "a calculated one from the Materials Project"}, "ground_state": {"method": "r²SCAN", "program": "our DFT code", "energy_above_hull_meV_per_atom": 0, "magnetic_order_without_4f_moments": "none"}, "notes_on_the_results": {"notes": ["In r²SCAN the crystal has no gap, so any laser would be in resonance.", "A separate calculation of its harmonic spectrum, by frozen waves, found no imaginary mode at its own wavevectors.", "The remaining notes are on the crystal's structure and ground state.", "Learned potentials relaxed some other structures of this formula and put them higher, and DFT didn't calculate them, so one may still be lower."]}, "run_times": {"this_property": ["Our DFT code, r²SCAN DFPT Γ-point phonons with their ground state (6 atoms, 847 k-points): 4.6 min on 16 vCPUs (Intel Xeon)."]}}